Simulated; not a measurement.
{"series": "A film of a tetragonal (P4mm) perovskite-type crystal (001), 17 cation planes thick, ending in AO, at −1% strain, between RuO₂-ended SrRuO₃(001) electrodes", "what_changes": "the film", "about": "These values are gathered from the members' own records, and the series may have further members that aren't given here. A pair of members is compared in the methods that have both. The methods disagree on it if two put it in opposite orders, each by more than any stated margin, and it's otherwise too close to tell if one is within that margin. Signs are counted likewise. A percentage is null where the mean size is within the margin. Agreement between methods doesn't show that they're right.", "quantities": [{"quantity": "the electron barrier at the top electrode, with the polarisation pointing towards it, with HSE06's band edges, in eV", "methods_and_checks": ["Each is a shorted, periodic stack at 0 K, relaxed in r²SCAN+rVV10 in VASP from one domain, with interfaces that the learned potential PET-MAD proposed. The other methods are single points on that structure. The electrodes are strained onto the film, by amounts and in cells that can differ between members. An alloy is one ordered arrangement. A stack with an electrode of pure Fe, Co or Ni has collinear spin, and any other has no spin, even if it's magnetic. A barrier is the distance from the Fermi level to the film's band edge, extrapolated to its outermost cations along the straight line of the electrostatic potential at its middle's atoms, whose slope is the field. In a polar (001) fluorite that line is fitted with a tail from each face, which falls to 31% a plane, so its field is the one that the middle would have without the faces' distortions. The values with HSE06's edges are r²SCAN+rVV10's, moved by HSE06's shift of the edge in the film's bulk, so for one bulk their changes are r²SCAN+rVV10's own. These ideal interfaces miss our marks against measured ones, which are rough, oxidised and full of defects. Our 52 barriers with HSE06's edges are a mean of 0.6 eV (28%) off, counting three that we couldn't calculate as wholly wrong, and their changes between electrodes 0.47 eV (94%), with 71% of signs right. In GaN the Fermi level always came out too near the valence band, by up to 1.2 eV. In our own tests, HSE06 in the whole stack differed from its edges alone by a mean of 0.15 eV, and by up to 0.7 (25%). An electrode twice as thick moved two stacks' barriers by up to 0.07 eV (3%), and Quantum ESPRESSO matched VASP's PBEsol barriers to a mean of 0.01 eV (under 1%). Faces of nearly the same energy can have very different barriers, and the search can miss a lower one. Between HfO₂, Hf₀.₅Zr₀.₅O₂ and ZrO₂ on one electrode, beyond the usual shift between those films, 30% of the barriers differed by over 0.25 eV (14% of their mean), and the worst by 2.5 eV, which can reverse the change on switching. So such a difference may come from the face that was found, and not from the film or electrode."], "members": [{"member": "BaTiO₃", "note": "Its cell has 15 Å², with an electrode strained by up to 0%. It has doubts on spin and carriers that may spill into the film in r²SCAN+rVV10.", "HSE06's edges on r²SCAN+rVV10's line-up": 0.59}, {"member": "PbTiO₃", "note": "Its cell has 15 Å², with an electrode strained by up to 2%. It has doubts on the k-mesh, spin and carriers that may spill into the film in r²SCAN+rVV10.", "HSE06's edges on r²SCAN+rVV10's line-up": 0.43}]}, {"quantity": "the electron barrier at the top electrode, with the polarisation pointing towards it, in eV", "methods_and_checks": ["Each is a shorted, periodic stack at 0 K, relaxed in r²SCAN+rVV10 in VASP from one domain, with interfaces that the learned potential PET-MAD proposed. The other methods are single points on that structure. The electrodes are strained onto the film, by amounts and in cells that can differ between members. An alloy is one ordered arrangement. A stack with an electrode of pure Fe, Co or Ni has collinear spin, and any other has no spin, even if it's magnetic. A barrier is the distance from the Fermi level to the film's band edge, extrapolated to its outermost cations along the straight line of the electrostatic potential at its middle's atoms, whose slope is the field. In a polar (001) fluorite that line is fitted with a tail from each face, which falls to 31% a plane, so its field is the one that the middle would have without the faces' distortions. These ideal interfaces miss our marks against measured ones, which are rough, oxidised and full of defects. Our 52 barriers with HSE06's edges are a mean of 0.6 eV (28%) off, counting three that we couldn't calculate as wholly wrong, and their changes between electrodes 0.47 eV (94%), with 71% of signs right. In GaN the Fermi level always came out too near the valence band, by up to 1.2 eV. In our own tests, HSE06 in the whole stack differed from its edges alone by a mean of 0.15 eV, and by up to 0.7 (25%). An electrode twice as thick moved two stacks' barriers by up to 0.07 eV (3%), and Quantum ESPRESSO matched VASP's PBEsol barriers to a mean of 0.01 eV (under 1%). Faces of nearly the same energy can have very different barriers, and the search can miss a lower one. Between HfO₂, Hf₀.₅Zr₀.₅O₂ and ZrO₂ on one electrode, beyond the usual shift between those films, 30% of the barriers differed by over 0.25 eV (14% of their mean), and the worst by 2.5 eV, which can reverse the change on switching. So such a difference may come from the face that was found, and not from the film or electrode."], "members": [{"member": "BaTiO₃", "note": "Its cell has 15 Å², with an electrode strained by up to 0%. It has doubts on spin and carriers that may spill into the film in r²SCAN+rVV10.", "r²SCAN+rVV10": 0.19, "PBEsol": -0.02, "LDA": -0.06, "RPBE": 0.03, "TASK": 0.3}, {"member": "PbTiO₃", "note": "Its cell has 15 Å², with an electrode strained by up to 2%. It has doubts on the k-mesh, spin and carriers that may spill into the film in r²SCAN+rVV10.", "r²SCAN+rVV10": -0.11, "PBEsol": -0.22, "LDA": -0.24, "RPBE": -0.2, "TASK": -0.03}], "agreement": {"margin": 0.05, "all methods": {"on_each_member's_sign": {"agree": 0, "disagree": 1, "too_close_to_tell": 1}, "on_each_pair's_order": {"agree": 1, "disagree": 0}}, "PBEsol against r²SCAN+rVV10": {"on_each_member's_sign": {"agree": 1, "disagree": 0, "too_close_to_tell": 1}, "on_each_pair's_order": {"agree": 1, "disagree": 0}, "mean_difference": -0.16, "mean_absolute_difference_as_percent_of_the_mean_size": 106.7, "mean_absolute_difference_in_changes_between_members_as_percent_of_their_mean_size": 33.3}, "LDA against r²SCAN+rVV10": {"on_each_member's_sign": {"agree": 1, "disagree": 1}, "on_each_pair's_order": {"agree": 1, "disagree": 0}, "mean_difference": -0.19, "mean_absolute_difference_as_percent_of_the_mean_size": 126.7, "mean_absolute_difference_in_changes_between_members_as_percent_of_their_mean_size": 40.0}, "RPBE against r²SCAN+rVV10": {"on_each_member's_sign": {"agree": 1, "disagree": 0, "too_close_to_tell": 1}, "on_each_pair's_order": {"agree": 1, "disagree": 0}, "mean_difference": -0.125, "mean_absolute_difference_as_percent_of_the_mean_size": 83.3, "mean_absolute_difference_in_changes_between_members_as_percent_of_their_mean_size": 23.3}, "TASK against r²SCAN+rVV10": {"on_each_member's_sign": {"agree": 1, "disagree": 0, "too_close_to_tell": 1}, "on_each_pair's_order": {"agree": 1, "disagree": 0}, "mean_difference": 0.095, "mean_absolute_difference_as_percent_of_the_mean_size": 63.3, "mean_absolute_difference_in_changes_between_members_as_percent_of_their_mean_size": 10.0}}}, {"quantity": "the electron barrier at the top electrode, with the polarisation pointing away from it, with HSE06's band edges, in eV", "methods_and_checks": ["Each is a shorted, periodic stack at 0 K, relaxed in r²SCAN+rVV10 in VASP from one domain, with interfaces that the learned potential PET-MAD proposed. The other methods are single points on that structure. The electrodes are strained onto the film, by amounts and in cells that can differ between members. An alloy is one ordered arrangement. A stack with an electrode of pure Fe, Co or Ni has collinear spin, and any other has no spin, even if it's magnetic. A barrier is the distance from the Fermi level to the film's band edge, extrapolated to its outermost cations along the straight line of the electrostatic potential at its middle's atoms, whose slope is the field. In a polar (001) fluorite that line is fitted with a tail from each face, which falls to 31% a plane, so its field is the one that the middle would have without the faces' distortions. The values with HSE06's edges are r²SCAN+rVV10's, moved by HSE06's shift of the edge in the film's bulk, so for one bulk their changes are r²SCAN+rVV10's own. These ideal interfaces miss our marks against measured ones, which are rough, oxidised and full of defects. Our 52 barriers with HSE06's edges are a mean of 0.6 eV (28%) off, counting three that we couldn't calculate as wholly wrong, and their changes between electrodes 0.47 eV (94%), with 71% of signs right. In GaN the Fermi level always came out too near the valence band, by up to 1.2 eV. In our own tests, HSE06 in the whole stack differed from its edges alone by a mean of 0.15 eV, and by up to 0.7 (25%). An electrode twice as thick moved two stacks' barriers by up to 0.07 eV (3%), and Quantum ESPRESSO matched VASP's PBEsol barriers to a mean of 0.01 eV (under 1%). Faces of nearly the same energy can have very different barriers, and the search can miss a lower one. Between HfO₂, Hf₀.₅Zr₀.₅O₂ and ZrO₂ on one electrode, beyond the usual shift between those films, 30% of the barriers differed by over 0.25 eV (14% of their mean), and the worst by 2.5 eV, which can reverse the change on switching. So such a difference may come from the face that was found, and not from the film or electrode."], "members": [{"member": "BaTiO₃", "note": "Its cell has 15 Å², with an electrode strained by up to 0%. It has doubts on spin and carriers that may spill into the film in r²SCAN+rVV10.", "HSE06's edges on r²SCAN+rVV10's line-up": 1.58}, {"member": "PbTiO₃", "note": "Its cell has 15 Å², with an electrode strained by up to 2%. It has doubts on the k-mesh, spin and carriers that may spill into the film in r²SCAN+rVV10.", "HSE06's edges on r²SCAN+rVV10's line-up": 1.97}]}, {"quantity": "the electron barrier at the top electrode, with the polarisation pointing away from it, in eV", "methods_and_checks": ["Each is a shorted, periodic stack at 0 K, relaxed in r²SCAN+rVV10 in VASP from one domain, with interfaces that the learned potential PET-MAD proposed. The other methods are single points on that structure. The electrodes are strained onto the film, by amounts and in cells that can differ between members. An alloy is one ordered arrangement. A stack with an electrode of pure Fe, Co or Ni has collinear spin, and any other has no spin, even if it's magnetic. A barrier is the distance from the Fermi level to the film's band edge, extrapolated to its outermost cations along the straight line of the electrostatic potential at its middle's atoms, whose slope is the field. In a polar (001) fluorite that line is fitted with a tail from each face, which falls to 31% a plane, so its field is the one that the middle would have without the faces' distortions. These ideal interfaces miss our marks against measured ones, which are rough, oxidised and full of defects. Our 52 barriers with HSE06's edges are a mean of 0.6 eV (28%) off, counting three that we couldn't calculate as wholly wrong, and their changes between electrodes 0.47 eV (94%), with 71% of signs right. In GaN the Fermi level always came out too near the valence band, by up to 1.2 eV. In our own tests, HSE06 in the whole stack differed from its edges alone by a mean of 0.15 eV, and by up to 0.7 (25%). An electrode twice as thick moved two stacks' barriers by up to 0.07 eV (3%), and Quantum ESPRESSO matched VASP's PBEsol barriers to a mean of 0.01 eV (under 1%). Faces of nearly the same energy can have very different barriers, and the search can miss a lower one. Between HfO₂, Hf₀.₅Zr₀.₅O₂ and ZrO₂ on one electrode, beyond the usual shift between those films, 30% of the barriers differed by over 0.25 eV (14% of their mean), and the worst by 2.5 eV, which can reverse the change on switching. So such a difference may come from the face that was found, and not from the film or electrode."], "members": [{"member": "BaTiO₃", "note": "Its cell has 15 Å², with an electrode strained by up to 0%. It has doubts on spin and carriers that may spill into the film in r²SCAN+rVV10.", "r²SCAN+rVV10": 1.18, "PBEsol": 0.86, "LDA": 0.82, "RPBE": 0.95, "TASK": 1.39}, {"member": "PbTiO₃", "note": "Its cell has 15 Å², with an electrode strained by up to 2%. It has doubts on the k-mesh, spin and carriers that may spill into the film in r²SCAN+rVV10.", "r²SCAN+rVV10": 1.44, "PBEsol": 1.1, "LDA": 1.05, "RPBE": 1.18, "TASK": 1.72}], "agreement": {"margin": 0.05, "all methods": {"on_each_member's_sign": {"agree": 2, "disagree": 0}, "on_each_pair's_order": {"agree": 1, "disagree": 0}}, "PBEsol against r²SCAN+rVV10": {"on_each_member's_sign": {"agree": 2, "disagree": 0}, "on_each_pair's_order": {"agree": 1, "disagree": 0}, "mean_difference": -0.33, "mean_absolute_difference_as_percent_of_the_mean_size": 25.2, "mean_absolute_difference_in_changes_between_members_as_percent_of_their_mean_size": 7.7}, "LDA against r²SCAN+rVV10": {"on_each_member's_sign": {"agree": 2, "disagree": 0}, "on_each_pair's_order": {"agree": 1, "disagree": 0}, "mean_difference": -0.375, "mean_absolute_difference_as_percent_of_the_mean_size": 28.6, "mean_absolute_difference_in_changes_between_members_as_percent_of_their_mean_size": 11.5}, "RPBE against r²SCAN+rVV10": {"on_each_member's_sign": {"agree": 2, "disagree": 0}, "on_each_pair's_order": {"agree": 1, "disagree": 0}, "mean_difference": -0.245, "mean_absolute_difference_as_percent_of_the_mean_size": 18.7, "mean_absolute_difference_in_changes_between_members_as_percent_of_their_mean_size": 11.5}, "TASK against r²SCAN+rVV10": {"on_each_member's_sign": {"agree": 2, "disagree": 0}, "on_each_pair's_order": {"agree": 1, "disagree": 0}, "mean_difference": 0.245, "mean_absolute_difference_as_percent_of_the_mean_size": 18.7, "mean_absolute_difference_in_changes_between_members_as_percent_of_their_mean_size": 26.9}}}, {"quantity": "the upward polarisation in the film's middle, as a share of the bulk's at the same strain, after relaxing from the upward state", "methods_and_checks": ["Each is a shorted, periodic stack at 0 K, relaxed in r²SCAN+rVV10 in VASP from one domain, with interfaces that the learned potential PET-MAD proposed. The other methods are single points on that structure. The electrodes are strained onto the film, by amounts and in cells that can differ between members. An alloy is one ordered arrangement. A stack with an electrode of pure Fe, Co or Ni has collinear spin, and any other has no spin, even if it's magnetic. The barriers' changes on switching also miss our mark. Eight are a mean of 0.7 eV (130%) from measured ones, which is worse than guessing no change. SrRuO₃'s screening length on BaTiO₃ is 2.1 and 3.4 times two measured ones. An electrode twice as thick moved two stacks' changes by 0.05 eV (14 and 10%). Faces of nearly the same energy can have very different barriers, and the search can miss a lower one. Between HfO₂, Hf₀.₅Zr₀.₅O₂ and ZrO₂ on one electrode, beyond the usual shift between those films, 30% of the barriers differed by over 0.25 eV (14% of their mean), and the worst by 2.5 eV, which can reverse the change on switching. So such a difference may come from the face that was found, and not from the film or electrode."], "members": [{"member": "BaTiO₃", "note": "Its cell has 15 Å², with an electrode strained by up to 0%. It has doubts on spin and carriers that may spill into the film in r²SCAN+rVV10.", "r²SCAN+rVV10": 0.71}, {"member": "PbTiO₃", "note": "Its cell has 15 Å², with an electrode strained by up to 2%. It has doubts on the k-mesh, spin and carriers that may spill into the film in r²SCAN+rVV10.", "r²SCAN+rVV10": 0.79}]}, {"quantity": "the top electrode's electron barrier with the polarisation pointing away from it, less that with it pointing towards it, in eV", "methods_and_checks": ["Each is a shorted, periodic stack at 0 K, relaxed in r²SCAN+rVV10 in VASP from one domain, with interfaces that the learned potential PET-MAD proposed. The other methods are single points on that structure. The electrodes are strained onto the film, by amounts and in cells that can differ between members. An alloy is one ordered arrangement. A stack with an electrode of pure Fe, Co or Ni has collinear spin, and any other has no spin, even if it's magnetic. A barrier is the distance from the Fermi level to the film's band edge, extrapolated to its outermost cations along the straight line of the electrostatic potential at its middle's atoms, whose slope is the field. In a polar (001) fluorite that line is fitted with a tail from each face, which falls to 31% a plane, so its field is the one that the middle would have without the faces' distortions. A cubic electrode on a perovskite starts from one registry in both polarities, and otherwise each polarity has its own lowest interfaces. A change in their bonding can outweigh the imperfect screening, and reverse the sign. The barriers' changes on switching also miss our mark. Eight are a mean of 0.7 eV (130%) from measured ones, which is worse than guessing no change. SrRuO₃'s screening length on BaTiO₃ is 2.1 and 3.4 times two measured ones. An electrode twice as thick moved two stacks' changes by 0.05 eV (14 and 10%). Faces of nearly the same energy can have very different barriers, and the search can miss a lower one. Between HfO₂, Hf₀.₅Zr₀.₅O₂ and ZrO₂ on one electrode, beyond the usual shift between those films, 30% of the barriers differed by over 0.25 eV (14% of their mean), and the worst by 2.5 eV, which can reverse the change on switching. So such a difference may come from the face that was found, and not from the film or electrode."], "members": [{"member": "BaTiO₃", "note": "Its cell has 15 Å², with an electrode strained by up to 0%. It has doubts on spin and carriers that may spill into the film in r²SCAN+rVV10.", "r²SCAN+rVV10": 0.99, "PBEsol": 0.88, "LDA": 0.88, "RPBE": 0.91, "TASK": 1.09}, {"member": "PbTiO₃", "note": "Its cell has 15 Å², with an electrode strained by up to 2%. It has doubts on the k-mesh, spin and carriers that may spill into the film in r²SCAN+rVV10.", "r²SCAN+rVV10": 1.54, "PBEsol": 1.32, "LDA": 1.29, "RPBE": 1.38, "TASK": 1.75}], "agreement": {"margin": 0.05, "all methods": {"on_each_member's_sign": {"agree": 2, "disagree": 0}, "on_each_pair's_order": {"agree": 1, "disagree": 0}}, "PBEsol against r²SCAN+rVV10": {"on_each_member's_sign": {"agree": 2, "disagree": 0}, "on_each_pair's_order": {"agree": 1, "disagree": 0}, "mean_difference": -0.165, "mean_absolute_difference_as_percent_of_the_mean_size": 13.0, "mean_absolute_difference_in_changes_between_members_as_percent_of_their_mean_size": 20.0}, "LDA against r²SCAN+rVV10": {"on_each_member's_sign": {"agree": 2, "disagree": 0}, "on_each_pair's_order": {"agree": 1, "disagree": 0}, "mean_difference": -0.18, "mean_absolute_difference_as_percent_of_the_mean_size": 14.2, "mean_absolute_difference_in_changes_between_members_as_percent_of_their_mean_size": 25.5}, "RPBE against r²SCAN+rVV10": {"on_each_member's_sign": {"agree": 2, "disagree": 0}, "on_each_pair's_order": {"agree": 1, "disagree": 0}, "mean_difference": -0.12, "mean_absolute_difference_as_percent_of_the_mean_size": 9.5, "mean_absolute_difference_in_changes_between_members_as_percent_of_their_mean_size": 14.5}, "TASK against r²SCAN+rVV10": {"on_each_member's_sign": {"agree": 2, "disagree": 0}, "on_each_pair's_order": {"agree": 1, "disagree": 0}, "mean_difference": 0.155, "mean_absolute_difference_as_percent_of_the_mean_size": 12.3, "mean_absolute_difference_in_changes_between_members_as_percent_of_their_mean_size": 20.0}}}, {"quantity": "the top electrode's effective screening length, in Å", "methods_and_checks": ["Each is a shorted, periodic stack at 0 K, relaxed in r²SCAN+rVV10 in VASP from one domain, with interfaces that the learned potential PET-MAD proposed. The other methods are single points on that structure. The electrodes are strained onto the film, by amounts and in cells that can differ between members. An alloy is one ordered arrangement. A stack with an electrode of pure Fe, Co or Ni has collinear spin, and any other has no spin, even if it's magnetic. A barrier is the distance from the Fermi level to the film's band edge, extrapolated to its outermost cations along the straight line of the electrostatic potential at its middle's atoms, whose slope is the field. In a polar (001) fluorite that line is fitted with a tail from each face, which falls to 31% a plane, so its field is the one that the middle would have without the faces' distortions. The effective screening length is ε₀ times the barrier's change on switching, over the displacement field's. A cubic electrode on a perovskite starts from one registry in both polarities, and otherwise each polarity has its own lowest interfaces. A change in their bonding can outweigh the imperfect screening, and reverse the sign. The barriers' changes on switching also miss our mark. Eight are a mean of 0.7 eV (130%) from measured ones, which is worse than guessing no change. SrRuO₃'s screening length on BaTiO₃ is 2.1 and 3.4 times two measured ones. An electrode twice as thick moved two stacks' changes by 0.05 eV (14 and 10%). Faces of nearly the same energy can have very different barriers, and the search can miss a lower one. Between HfO₂, Hf₀.₅Zr₀.₅O₂ and ZrO₂ on one electrode, beyond the usual shift between those films, 30% of the barriers differed by over 0.25 eV (14% of their mean), and the worst by 2.5 eV, which can reverse the change on switching. So such a difference may come from the face that was found, and not from the film or electrode."], "members": [{"member": "BaTiO₃", "note": "Its cell has 15 Å², with an electrode strained by up to 0%. It has doubts on spin and carriers that may spill into the film in r²SCAN+rVV10.", "r²SCAN+rVV10": 0.165}, {"member": "PbTiO₃", "note": "Its cell has 15 Å², with an electrode strained by up to 2%. It has doubts on the k-mesh, spin and carriers that may spill into the film in r²SCAN+rVV10.", "r²SCAN+rVV10": 0.088}]}, {"quantity": "the field along the polarisation, in MV/cm", "methods_and_checks": ["Each is a shorted, periodic stack at 0 K, relaxed in r²SCAN+rVV10 in VASP from one domain, with interfaces that the learned potential PET-MAD proposed. The other methods are single points on that structure. The electrodes are strained onto the film, by amounts and in cells that can differ between members. An alloy is one ordered arrangement. A stack with an electrode of pure Fe, Co or Ni has collinear spin, and any other has no spin, even if it's magnetic. A barrier is the distance from the Fermi level to the film's band edge, extrapolated to its outermost cations along the straight line of the electrostatic potential at its middle's atoms, whose slope is the field. In a polar (001) fluorite that line is fitted with a tail from each face, which falls to 31% a plane, so its field is the one that the middle would have without the faces' distortions. A cubic electrode on a perovskite starts from one registry in both polarities, and otherwise each polarity has its own lowest interfaces. A change in their bonding can outweigh the imperfect screening, and reverse the sign. The barriers' changes on switching also miss our mark. Eight are a mean of 0.7 eV (130%) from measured ones, which is worse than guessing no change. SrRuO₃'s screening length on BaTiO₃ is 2.1 and 3.4 times two measured ones. An electrode twice as thick moved two stacks' changes by 0.05 eV (14 and 10%). Faces of nearly the same energy can have very different barriers, and the search can miss a lower one. Between HfO₂, Hf₀.₅Zr₀.₅O₂ and ZrO₂ on one electrode, beyond the usual shift between those films, 30% of the barriers differed by over 0.25 eV (14% of their mean), and the worst by 2.5 eV, which can reverse the change on switching. So such a difference may come from the face that was found, and not from the film or electrode."], "members": [{"member": "BaTiO₃", "note": "Its cell has 15 Å², with an electrode strained by up to 0%. It has doubts on spin and carriers that may spill into the film in r²SCAN+rVV10.", "r²SCAN+rVV10": -3.03, "PBEsol": -2.71, "LDA": -2.71, "RPBE": -2.8, "TASK": -3.35}, {"member": "PbTiO₃", "note": "Its cell has 15 Å², with an electrode strained by up to 2%. It has doubts on the k-mesh, spin and carriers that may spill into the film in r²SCAN+rVV10.", "r²SCAN+rVV10": -4.63, "PBEsol": -3.96, "LDA": -3.86, "RPBE": -4.14, "TASK": -5.24}], "agreement": {"margin": 0.3, "all methods": {"on_each_member's_sign": {"agree": 2, "disagree": 0}, "on_each_pair's_order": {"agree": 1, "disagree": 0}}, "PBEsol against r²SCAN+rVV10": {"on_each_member's_sign": {"agree": 2, "disagree": 0}, "on_each_pair's_order": {"agree": 1, "disagree": 0}, "mean_difference": 0.495, "mean_absolute_difference_as_percent_of_the_mean_size": 12.9, "mean_absolute_difference_in_changes_between_members_as_percent_of_their_mean_size": 21.9}, "LDA against r²SCAN+rVV10": {"on_each_member's_sign": {"agree": 2, "disagree": 0}, "on_each_pair's_order": {"agree": 1, "disagree": 0}, "mean_difference": 0.545, "mean_absolute_difference_as_percent_of_the_mean_size": 14.2, "mean_absolute_difference_in_changes_between_members_as_percent_of_their_mean_size": 28.1}, "RPBE against r²SCAN+rVV10": {"on_each_member's_sign": {"agree": 2, "disagree": 0}, "on_each_pair's_order": {"agree": 1, "disagree": 0}, "mean_difference": 0.36, "mean_absolute_difference_as_percent_of_the_mean_size": 9.4, "mean_absolute_difference_in_changes_between_members_as_percent_of_their_mean_size": 16.3}, "TASK against r²SCAN+rVV10": {"on_each_member's_sign": {"agree": 2, "disagree": 0}, "on_each_pair's_order": {"agree": 1, "disagree": 0}, "mean_difference": -0.465, "mean_absolute_difference_as_percent_of_the_mean_size": 12.1, "mean_absolute_difference_in_changes_between_members_as_percent_of_their_mean_size": 18.1}}}]}